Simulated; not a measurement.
{"formula": "TiGe2", "space_group": "P6_222", "property": "surface energy and work function", "of": {"face": "(1 0 -1 0)", "terminations": ["Ti, with 2 Ge at 0.71 Å beneath it as cut", "2 Ge, with Ge at 0.71 Å beneath it as cut"]}, "method": {"name": "r²SCAN on a slab", "program": "dft", "known_error": "In our r²SCAN tests, work functions were 0.2 eV too low on average and up to 0.7 (37 faces of 16 crystals), and five elements' mean surface energies within 21% of measurement; compounds' are untested."}, "notes": ["The surface stress is rough: in our test on one face of a metal, it went from 0.8 to 1.9 N/m with the mesh and the thickness.", "The cut breaks 27.0 Ti–Ge (2.67 to 2.84 Å), 21.0 Ge–Ge (2.67 to 2.84 Å) and 6.0 Ti–Ti (3.34 Å) bonds per nm², for the two new faces together.", "The slab's two sides differ, so its energy and stress are their means, and any pair of numbers is in the order of the terminations.", "The slab is bare and stoichiometric. A learned potential (PET-OMat) chose its cut and starting positions, from which r²SCAN relaxed it, with its middle held. A reconstruction may have been missed, and no other thickness was tried."], "caution": "The crystal's structure or ground state is in some doubt; see the notes after the results.", "values": {"mean_surface_energy_J_per_m2": 1.47, "work_function_eV": [3.53, 4.39], "mean_tensile_surface_stress_averaged_over_directions_N_per_m": 0.6, "outer_atoms_move_out_from_slab_middle_A": [{"Ti": -0.34}, {"Ge": -0.21}]}, "structure": {"cell": {"a": 4.918, "c": 6.782}, "sites": [["Ti", "3c", 0.5, 0, 0], ["Ge", "6i", 0.1661, 0.3322, 0]], "relaxed_in": "r²SCAN", "starting_structure": "a calculated one from the Alexandria database", "slab": {"atoms": 27, "thickness_A": 12.8, "surface_cell": {"a": 4.92, "b": 6.78, "gamma": 90.0}}}, "ground_state": {"method": "r²SCAN", "program": "dft", "energy_above_hull_meV_per_atom": 62, "magnetic_order": "none"}, "notes_on_the_results": {"notes": ["Another cut of this face gives 1.44 J/m².", "Another cut of this face gives 1.41 J/m², as the mean of its two sides.", "The remaining notes are on the crystal's structure and ground state.", "Another structure of this formula, one built by analogy with a form of HfGe₂, in space group Cmcm, lies 24 meV per atom below the crystal.", "Another structure of this formula, one from the Materials Project in space group Fddd, lies 14 meV per atom below the crystal."]}, "run_times": {"this_property": ["The learned potential PET-OMat, first guess at the structure, which DFT may not use (9 atoms): 10 s on 4 vCPUs (AMD EPYC).", "The learned potential PET-OMat, screening and relaxations of candidate slabs, 3 runs (at most 112 atoms): from 32 s (1 face) to 2.2 min (14 faces) on 16 vCPUs, summing to 3.7 min.", "r²SCAN relaxation in a fixed cell, 5 runs (cell with vacuum): from 26 s (18 atoms, 64 k-points, 7 steps) to 2.1 min (27 atoms, 48 k-points, 7 steps) on 16 vCPUs (AMD EPYC), summing to 6.5 min.", "r²SCAN single point, 7 runs: from 21 s (18 atoms, 121 k-points, cell with vacuum) to 74 s (45 atoms, 49 k-points, cell with vacuum) on 16 vCPUs (AMD EPYC), summing to 6.8 min.", "r²SCAN single point, 2 runs (9 atoms): 21 s (1,210 k-points) and 84 s (1,408 k-points) on 4 vCPUs (AMD EPYC).", "Together these used 4.7 vCPU-hours.", "These runs were for 5 cuts of its faces together."]}}